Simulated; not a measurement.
{"formula": "Ti4AlGeC2", "space_group": "P-6m2", "property": "relaxed structure and formation energy", "method": {"name": "r²SCAN", "program": "dft", "known_error": "On alloys and other crystals with few anions or none in our tests, it missed measured formation enthalpies by 0.05 eV per atom and volumes by 1.5% on average. Its competing phases and elements may have used any of our builds. Put on one zero, their energies agreed within 0.13 meV per atom in nine of ten, but about one magnetic run in fifty ended in another state."}, "notes": ["A learned potential took the relaxation's first steps, and DFT finished it. No distortion of lower symmetry was looked for, except any that an order of spins or orbitals brings, so the crystal may be unstable against one.", "The hull is built from a list of measured and predicted phases of these elements, in the same method. Most of those were relaxed by a learned potential and then loosely by DFT, which in a few left the potential's cell as it was.", "In our tests the cohesive energies of 22 transition metals missed by 0.4 eV per atom on average, and a compound carries its elements' errors in proportion.", "The states at the Fermi level are averaged over about 0.1 eV.", "A label such as Ti1 counts that element's sites, in the structure's order.", "Our list of phases has no other structure of this formula, so none was compared."], "values": {"formation_energy_eV_per_atom": -0.842, "energy_above_hull_meV_per_atom": 17, "cohesive_energy_eV_per_atom": 6.02, "band_gap_eV": 0.0, "states_at_fermi_level_per_eV_per_atom": 0.38, "unenhanced_sommerfeld_coefficient_mJ_per_K2_per_mol_of_atoms": 0.89, "density_g_per_cm3": 4.82, "volume_Å3_per_atom": 13.57, "magnetic_order": "none", "dimensions_of_bonding": 3, "is_polar": false, "nearest_neighbours_Å": {"Ti–C": 2.11, "Ti–Ge": 2.74, "Ti–Al": 2.87}, "neighbours": {"Ti1": "3 C at 2.11 Å, 3 Ge at 2.74 Å and 9 Ti (3 at 2.90 and 6 at 3.07 Å)", "Ti2": "3 C at 2.11 Å, 3 Al at 2.87 Å and 9 Ti (3 at 2.90 and 6 at 3.07 Å)", "Al": "6 Ti at 2.87 Å and 6 Al at 3.07 Å [anticuboctahedron]", "Ge": "6 Ti at 2.74 Å and 6 Ge at 3.07 Å [anticuboctahedron]", "C": "6 Ti at 2.11 Å [CTi₆ octahedron, angles 87 to 93°]"}, "lowest_mixture_of_other_formulas": [{"formula": "Ti3AlC2", "space_group": "P6_3/mmc", "share_of_atoms": 0.412, "formation_energy_eV_per_atom": -0.883, "structure_is_from": "the Materials Project"}, {"formula": "Ti3GeC2", "space_group": "P6_3/mmc", "share_of_atoms": 0.3, "formation_energy_eV_per_atom": -0.951, "structure_is_from": "the Materials Project"}, {"formula": "Ti10Ge6C", "space_group": "P-31m", "share_of_atoms": 0.212, "formation_energy_eV_per_atom": -0.83, "structure_is_by_analogy": true}, {"formula": "TiAl3", "space_group": "I4/mmm", "share_of_atoms": 0.075, "formation_energy_eV_per_atom": -0.44}], "energy_above_that_mixture_meV_per_atom": 17}, "structure": {"cell": {"a": 3.071, "c": 13.297}, "sites": [["Ti", "2g", 0, 0, 0.3428], ["Ti", "2h", "1/3", "2/3", 0.1701], ["Al", "1a", 0, 0, 0], ["Ge", "1d", "1/3", "2/3", 0.5], ["C", "2i", "2/3", "1/3", 0.2562]], "relaxed_in": "r²SCAN", "before_relaxation": {"source": "a calculated one from the Open Quantum Materials Database", "space_group": "P-6m2", "cell": {"a": 3.077, "c": 13.353}, "sites": [["Ti", "2g", 0, 0, 0.3422], ["Ti", "2h", "1/3", "2/3", 0.1693], ["Al", "1a", 0, 0, 0], ["Ge", "1d", "1/3", "2/3", 0.5], ["C", "2i", "2/3", "1/3", 0.2553]]}}, "notes_on_the_results": {"notes": ["Through its 3 C, each Ti shares edges with 3 Ti, and corners with 9 Ti (Ti–C–Ti 93 to 180°). That count leaves out Al and Ge.", "The formation energy is relative to ω-Ti (lower in r²SCAN than its usual form), fcc Al, diamond Ge and graphite.", "No lower state came from starting with parallel spins."]}, "run_times": {"relaxation_and_ground_state": ["The learned potential PET-MAD, first guess at the structure, which DFT may not use (8 atoms): 14 s on 4 vCPUs (AMD EPYC).", "r²SCAN single point, 5 runs (8 atoms): from 8 s (432 k-points, light settings) to 16 s (1,024 k-points) on 4 vCPUs (AMD EPYC), summing to 57 s.", "r²SCAN relaxation (8 atoms, 432 k-points, 6 steps): 17 s on 4 vCPUs (AMD EPYC).", "r²SCAN single point with band energies (8 atoms, 507 k-points, bands at 164 k-points): 21 s on 4 vCPUs (AMD EPYC).", "Together these used 7.3 vCPU-minutes."]}}